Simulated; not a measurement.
{"formula": "Au", "space_group": "Fm-3m", "property": "the thermal expansion, the Grüneisen parameter, and the volume and bulk modulus when warm", "method": {"name": "quasi-harmonic phonons, starting from the crystal as relaxed in r²SCAN", "program": "The DFT code; the learned potential PET-OMAD; the learned potential PET-MAD; the learned potential PET-OMat", "settings": {"functional": "PBEsol", "axes": false}, "run_in": "PBEsol", "by_quantity": ["bulk modulus: PBEsol, Reuss's bound at 300 K, on the crystal relaxed again in that", "Grüneisen parameter, linear thermal expansion: PBEsol, quasi-harmonic to first order, at 300 K, on the crystal relaxed again in that", "heat capacity: PBEsol, quasi-harmonic to first order, at constant pressure, with the electrons' part, if any, at 300 K, on the crystal relaxed again in that", "mean linear thermal expansion: PBEsol, quasi-harmonic to first order, on the crystal relaxed again in that"], "in_general": "Phonons at a few wavevectors are calculated with the crystal pulled and pushed, after relaxing it in the chosen functional. Grüneisen's relation gives the expansion, at the volume of 0 K. Further anharmonicity and magnetic disorder are left out. For 50 simple crystals at 300 K, PBEsol and r²SCAN were typically 5–10% off measurement, and one time in ten a quarter off (Adachi, 2009; Corruccini and Gniewek, 1961; others). The DFT code gives the forces and stresses. Our own scripts take the compliance and the phonons by finite differences, and sum over the modes. Learned potentials, on structures that they relaxed, usually guide the choice of wavevectors and swelling.", "caveats": ["Learned potentials only chose its wavevectors and screened its stability.", "Here the full approximation takes each frequency as a straight line in the strain. In our test on seven cubic crystals, a fifth to a third of its rise over the first-order value came from that simplification.", "This first-order formula was chosen here over the full quasi-harmonic one because it matched measured expansions better, and this crystal may have been among those compared."]}, "values": {"mean_linear_thermal_expansion_at_300_K_by_PBEsol_in_10⁻⁶/K": 14.9, "mean_linear_thermal_expansion_from_300_to_1000_K_by_PBEsol_in_10⁻⁶/K": 15.1, "mean_Grüneisen_parameter_at_300_K_by_PBEsol": 3.2, "thermal_pressure_coefficient_at_300_K_by_PBEsol_in_MPa/K": 7.71, "Reuss_bulk_modulus_at_300_K_by_PBEsol_in_GPa": "162.6 (and 174.8 at 0 K without vibrations)", "heat_capacity_at_constant_pressure_at_300_K_by_PBEsol_in_J/(K·mol_of_atoms)": 25.8, "volume_at_300_K_with_vibrations_by_PBEsol_in_Å³_per_atom": "17.24 (and 17.01 without them)", "mean_linear_thermal_expansion_at_300_K_in_the_full_quasi-harmonic_approximation_by_PBEsol_in_10⁻⁶/K": 17.3, "share_of_the_positive_part_of_the_expansion_at_300_K_that_modes_with_a_negative_Grüneisen_parameter_cancel_by_PBEsol_in_%": 0}, "structure": {"cell": {"a": 4.124}, "sites": [["Au", "4a", 0, 0, 0]], "relaxed_in": "r²SCAN", "starting_structure": "a measured one from the Crystallography Open Database"}, "notes_on_the_results": {"notes": ["Thermal expansion, quasi-harmonic to first order, in the DFT code with PBEsol, after relaxing the crystal again in that method, to 17.01 Å³ per atom. The phonons are frozen waves at 6 special wavevectors, in supercells of up to 6 atoms, with the crystal pulled and pushed by up to 0.8%. The wavevectors were chosen by the learned potentials PET-OMAD and PET-MAD, which give 16.4 and 15.5 × 10⁻⁶/K for the mean coefficient, on structures that the potentials relaxed and DFT didn't. In our tests such a set typically missed a denser one's mean coefficient by 1%, and one time in ten by 4%.", "At 300 K the mean linear coefficient is 14.9 × 10⁻⁶/K. The mean coefficient is 13.1 at 100 K, 14.6 at 200 K, 15.0 at 400 K, 15.1 at 500 K, 15.2 at 700 K and 15.3 at 1000 K, and averages 15.1 from 300 to 1000 K. By 1300 K its mean length has changed by over 1.7%, beyond which this first-order theory isn't trusted. At face value, and if the crystal stays solid, it gives 15.3 at 1300 K. The modes and the stiffness are kept as at 0 K, so a real crystal's coefficient usually rises further when hot.", "At 300 K the coefficient is the mean Grüneisen parameter, 3.20, times the heat capacity, 2.41 J/(K cm³), over three times the bulk modulus, 172.2 GPa by Reuss's bound, all at the volume that zero-point motion gives at 0 K. The first two multiply to the thermal pressure coefficient, by which the pressure rises at fixed volume: 7.71 MPa/K. The full quasi-harmonic approximation, which lets the crystal soften as it swells, gives 17.3 × 10⁻⁶/K, which is no surer. Here the full approximation takes each frequency as a straight line in the strain. In our test on seven cubic crystals, a fifth to a third of its rise over the first-order value came from that simplification.", "The lowest third of the modes, at 54 cm⁻¹ on average, have a Grüneisen parameter of 3.25, and add 5.1 × 10⁻⁶/K to the mean coefficient. For the middle third (84 cm⁻¹) those are 3.38 and 5.2, and for the highest (130 cm⁻¹) 3.03 and 4.6. In our test, a finer set of wavevectors typically moved such a parameter by under 0.1, but by up to 0.4, and a frequency by up to 6%. No mode at these wavevectors has a negative Grüneisen parameter.", "Zero-point motion changes the static crystal's volume by +0.29%, and warming to 300 K by a further +1.10%, which makes 17.24 Å³ per atom. That takes the bulk modulus from the static crystal's 174.8 GPa to 162.6. The heat capacity at 300 K is 24.7 J/(K·mol of atoms) at constant volume, and 25.8 at constant pressure. Of each, 0.2 is the electrons'.", "The calculated modes' frequencies follow, in cm⁻¹ at the volume of 0 K, with each one's Grüneisen parameter under an even pressure in brackets. At q = (1/6, 1/6, 1/6), which stands for 7.4% of the zone: 2 × 25 (3.27), 73 (3.14). At L, which stands for 3.7% of the zone: 2 × 59 (2.63), 152 (2.96). At q = (1/2, 1/6, 1/6), which stands for 22.2% of the zone: 55 (3.44), 56 (3.61), 119 (2.93). At q = (1/2, 1/2, 1/6), which stands for 22.2% of the zone: 57 (2.86), 79 (3.42), 136 (3.00). At q = (5/6, 1/6, 1/6), which stands for 22.2% of the zone: 79 (3.17), 91 (3.45), 139 (2.99). At q = (5/6, 1/2, 1/6), which stands for 22.2% of the zone: 74 (3.54), 104 (3.34), 131 (3.11). Here q is in the reciprocal axes of the conventional cell.", "In DFT the crystal is stable at the wavevectors that were calculated, near the volume that zero-point motion gives it, and hasn't been tested elsewhere. The electrons are smeared by 0.25 eV, which can hide an instability that comes from states near the Fermi level. The crystal is stable throughout the zone in the learned potentials PET-OMAD, PET-MAD and PET-OMat, on structures that the potentials relaxed and DFT didn't. Left out are defects, melting and other changes of phase, and any anharmonicity beyond the modes' shift with strain."], "on_the_method": {"caveats": ["The wavevectors were chosen by the learned potentials PET-OMAD and PET-MAD, which give 16.4 and 15.5 × 10⁻⁶/K for the mean coefficient, on structures that the potentials relaxed and DFT didn't. In our tests such a set typically missed a denser one's mean coefficient by 1%, and one time in ten by 4%.", "For the middle third (84 cm⁻¹) those are 3.38 and 5.2, and for the highest (130 cm⁻¹) 3.03 and 4.6. In our test, a finer set of wavevectors typically moved such a parameter by under 0.1, but by up to 0.4, and a frequency by up to 6%."]}}, "run_times": {"this_calculation": ["PBEsol single point, 19 runs: from 1 s (1 atom, 8×8×8 k-mesh) to 43 s (6 atoms, 288 k-points) on 4 vCPUs (Intel Xeon), summing to 4.0 min.", "PBEsol relaxation, 2 runs (1 atom): 6 s (23×23×23 k-mesh, 4 steps) and 13 s (17×17×17 k-mesh, 6 steps) on 4 vCPUs (Intel Xeon).", "The learned potential PET-OMAD, relaxation, and quasi-harmonic phonons in supercells (1-atom unit cell): 19 s on 4 vCPUs (AMD EPYC).", "The learned potential PET-MAD, relaxation, and quasi-harmonic phonons in supercells (1-atom unit cell): 23 s on 4 vCPUs (AMD EPYC).", "The learned potential PET-OMat, relaxation, and quasi-harmonic phonons in supercells (1-atom unit cell): 19 s on 4 vCPUs (AMD EPYC).", "Together these used 21 vCPU-minutes."]}}